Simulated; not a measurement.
{"formula": "K2CuNiF6", "space_group": "P4/mbm", "property": "magnetic ground state among collinear orders", "method": {"name": "r²SCAN+U (U = 3 eV on Cu and 2.4 eV on Ni)", "program": "dft", "known_error": "On oxides and halides with a U in our tests, it told rightly whether a magnet has a net moment or is an antiferromagnet in 158 of 184, missed measured ordered moments by 0.3 μB on average, and gave an order to 10 of 11 that really have none. Its competing phases and elements may have used any of our builds. Put on one zero, their energies agreed within 0.13 meV per atom in nine of ten, but about one magnetic run in fifty ended in another state."}, "notes": ["The moments are spins alone, and a site's is that within a sphere whose radius is about 0.4 of its atom's shortest bond.", "A label such as F3 counts that element's sites, in the structure's order.", "In our tests on five chlorides and bromides, the gap in r²SCAN with a U was up to 1.5 eV too narrow. We have tested no fluoride, whose gap may be several eV too narrow.", "Where Cu is beyond divalent, the gap and the moments can be false: r²SCAN with a U gave both to LaCuO₃, whose films are paramagnetic metals (Wang et al., arXiv:2504.07369, 2025).", "With a U, an order of the d orbitals can distort a crystal far more than it really does."], "caution": "Some of these results are doubtful; see the notes after them.", "values": {"magnetic_order": "antiferromagnetic", "kind_of_order_is_decided_in_this_method": true, "net_moment_μB_per_formula_unit": 0.0, "site_moments_μB": {"Cu": [0.78, -0.78], "Ni": [1.73, -1.73], "F3": [0.04, -0.04]}, "list_of_orders_from_another_structure_or_filling": [{"order": "the ground state's order (spins opposed in all of the Cu–Ni pairs at 3.92 Å, all of the Cu–Cu pairs at 4.07 Å and all of the Ni–Ni pairs at 4.07 Å)", "energy_meV_per_magnetic_atom": -59}, {"order": "spins opposed in all of the Cu–Ni pairs at 3.92 Å, half of the Cu–Cu pairs at 4.07 Å and half of the Ni–Ni pairs at 4.07 Å", "energy_meV_per_magnetic_atom": -49}, {"order": "spins opposed in half of the Cu–Ni pairs at 3.92 Å, all of the Cu–Cu pairs at 4.07 Å and all of the Ni–Ni pairs at 4.07 Å", "energy_meV_per_magnetic_atom": -42}, {"order": "Cu opposed to Ni (spins opposed in all of the Cu–Ni pairs at 3.92 Å, none of the Cu–Cu pairs at 4.07 Å and none of the Ni–Ni pairs at 4.07 Å)", "energy_meV_per_magnetic_atom": -38}, {"order": "parallel spins", "energy_meV_per_magnetic_atom": 0}]}, "structure": {"cell": {"a": 5.715, "c": 7.993}, "sites": [["K", "4e", 0, 0, 0.2499], ["Cu", "2c", 0, 0.5, 0.5], ["Ni", "2d", 0, 0.5, 0], ["F", "4f", 0, 0.5, 0.2491], ["F", "4g", 0.25, 0.75, 0], ["F", "4h", 0.2315, 0.7315, 0.5]], "relaxed_in": "r²SCAN+U (U = 3 eV on Cu and 2.4 eV on Ni)", "starting_structure": "a calculated one, made by putting other elements into a structure from the Materials Project or the Crystallography Open Database and relaxing it with the learned potential PET-OMat"}, "ground_state": {"method": "r²SCAN+U", "program": "dft", "energy_above_hull_meV_per_atom": 2}, "notes_on_the_results": {"notes": ["By their coarse meshes of k-points, the list's energies can be several meV off.", "The runs in the list of orders had another structure, spin state or filling of the orbitals than the ground state, so their energies don't measure the coupling of its spins.", "The crystal's relaxation began in space group P4/mmm with 10 atoms in the primitive cell, and didn't keep that symmetry.", "Spins are opposed in all of the Cu–Ni pairs at 4.00 Å and in all of the Cu–Cu pairs at 4.04 Å. The spins form alternating (101) layers, 2.3 Å apart. The pairs that F bridges at over 140° are Cu–F–Ni at 4.00 Å (180°), all opposed; Cu–F–Cu at 4.04 Å (180°), all opposed; and Ni–F–Ni at 4.04 Å (180°), all opposed.", "This is the lowest state found from ten collinear starts. The list's distances and energies, per Cu or Ni atom, are from rougher runs with fewer k-points, on the structure to which parallel spins first relaxed. With the two compared states relaxed and with the full k-points, this state lies 48 meV per Cu or Ni atom below parallel spins. The list leaves out further states.", "Parallel spins end 87 meV per Cu or Ni atom lower from a later start than from their first one, which may come from another structure, other moments or another filling of the orbitals.", "The electrons with a U may settle in several states, and this is the lowest that a search found in this cell. The orbitals with a U have less symmetry than the starting structure, and the atoms were free to follow."]}}